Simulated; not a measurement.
{"material": "amorphous Hf₇₄Al₁₇Sc₉ oxynitride with 17% N", "family": "amorphous high-κ oxides", "design": {"base": "Hf", "second": "Al", "second_percent": 17, "third": "Sc", "third_percent": 9, "fourth": null, "fourth_percent": 0, "nitrogen": 17}, "nominal_atomic_percent": {"Al": 6.24, "Hf": 27.17, "N": 10.76, "O": 52.52, "Sc": 3.3}, "method": "One cell of this glass, which learned potentials quenched from the melt and DFT then relaxed. One cell's values scatter about the glass's. Springs kept the hot anions from pairing. So fast a quench leaves more disorder than a real glass has, and the composition may really crystallise or unmix. VASP then calculated the cells in r²SCAN+rVV10 at one k-point, without spin. A cell counts as relaxed if no force is over 0.15 eV/Å. A learned potential proposes how the ions follow a strain or a field, and directions in which it slides are pinned. That can leave one cell's modulus a fifth too high. The moduli are Voigt's averages, an upper bound. Neighbours are counted within 1.32 times the cation's usual distance to its three nearest anions, and their means are over the cations. The mean bond length averages each kind of bond's median. The formation energy is from the elements' crystals and molecules, whose runs had their own cutoff and k-meshes, with no correction. The electrons' responses are plain r²SCAN's. The spectrum is of independent electrons on a finer mesh, with the empty bands raised by HSE06's shift. Tauc's line is fitted where α is 30,000 to 200,000 per cm, and no gap is given where it ends well below the cells' lowest transitions. The index is at 633 nm, from ε∞ in a finite field, with that spectrum's dispersion.", "check_against_measurements": {"summary": "Against measurements on dense films and bulk glasses of oxides and oxynitrides, this method's mean error, and its root-mean-square error in a change, were: density 1% low and 5% (45 cases); Young's modulus 18% low and 21% (29 cases); index 1% high and 3% (34 cases); dielectric constant κ 3% low and 37% (76 cases); Tauc gap 13% low and 23% (31 cases, and 1 with no value). Over amorphous materials of all sorts, they were 1% high and 2% for 50 bond lengths, and 1% high and 13% for 53 coordination numbers. No formation energy or thermal conductivity was compared.", "properties": {"density": {"bar": "met", "least_change_taken_as_resolved": "12%"}, "Young's modulus": {"bar": "missed, with an error in a change of 21% (23% among films), against a bar of 11% and 64% for predicting no change", "least_change_taken_as_resolved": "26%"}, "refractive index": {"bar": "missed, with an error in a change of 4.1% among films, against a bar of 3.5% and 19% for predicting no change", "least_change_taken_as_resolved": "7%"}, "dielectric constant κ": {"bar": "missed, with an error in a change of 37% (45% among films), against a bar of 15% and 90% for predicting no change", "least_change_taken_as_resolved": "57%"}, "Tauc gap": {"bar": "missed, with an error in a change of 23%, against a bar of 9% and 39% for predicting no change", "least_change_taken_as_resolved": "26%"}, "mean bond length": {"bar": "missed, with an error in a change of 2.7% among films, against a bar of 2% and 22% for predicting no change", "least_change_taken_as_resolved": "4%"}, "mean coordination number": {"bar": "missed, with an error in a change of 13% (15% among films), against a bar of 10% and 69% for predicting no change", "least_change_taken_as_resolved": "17%"}}}, "atoms_in_the_cell": {"Al": 6, "Hf": 28, "N": 11, "O": 53, "Sc": 3}, "density_g_per_cm3": 8.757, "youngs_modulus_gpa": 183.598, "mean_coordination": 6.027, "mean_bond_length_angstrom": 2.091, "formation_energy_ev_per_atom": -3.323, "static_dielectric_constant": 20.097, "refractive_index": 2.194, "tauc_gap_ev": 4.149, "bulk_modulus_gpa": 154.484, "shear_modulus_gpa": 70.51, "electronic_dielectric_constant": 4.631, "hse06_gap_between_levels_at_gamma_ev": 4.3, "failures": [], "structure_from_the_learned_potential": {"cubic_cell_side_angstrom": 10.628, "positions_angstrom": {"Al": [[6.558, 0.014, 6.793], [3.245, 1.482, 0.754], [6.109, 2.603, 1.492], [8.241, 3.53, 8.274], [8.332, 4.424, 0.542], [9.709, 8.726, 2.303]], "Hf": [[7.166, 0.124, 3.506], [9.847, 2.484, 3.124], [0.656, 3.247, 10.141], [1.352, 9.147, 0.291], [10.033, 10.253, 5.138], [5.457, 5.537, 1.865], [9.978, 6.227, 9.156], [4.771, 9.128, 1.796], [9.391, 9.77, 8.277], [2.657, 4.109, 2.596], [4.425, 8.398, 9.061], [2.286, 5.224, 7.254], [10.447, 5.763, 2.353], [7.212, 7.764, 7.149], [1.696, 8.356, 7.434], [4.917, 5.358, 4.994], [7.405, 7.403, 4.007], [6.246, 0.701, 9.968], [2.207, 6.065, 0.044], [4.449, 9.553, 5.07], [10.0, 5.388, 5.791], [4.873, 2.722, 7.372], [4.638, 1.981, 3.966], [7.375, 7.926, 10.442], [9.339, 0.568, 0.524], [7.501, 2.709, 5.265], [1.522, 0.799, 8.388], [1.919, 0.011, 3.197]], "N": [[5.97, 8.916, 3.659], [3.287, 0.566, 4.672], [0.435, 10.011, 6.978], [8.758, 7.904, 8.726], [5.552, 3.456, 5.614], [8.084, 9.656, 6.656], [5.949, 0.681, 5.211], [0.532, 1.218, 4.271], [0.2, 10.385, 9.755], [5.658, 9.457, 10.423], [6.073, 7.112, 8.866]], "O": [[0.928, 7.579, 9.533], [0.264, 10.161, 1.776], [1.919, 6.035, 2.105], [2.932, 10.356, 1.17], [8.865, 7.051, 2.653], [8.523, 9.226, 0.956], [9.02, 4.233, 2.116], [2.286, 3.975, 0.607], [0.292, 2.316, 8.378], [2.853, 8.492, 5.847], [4.858, 1.949, 0.192], [3.299, 8.837, 3.256], [6.545, 5.588, 3.593], [6.459, 3.685, 8.552], [2.954, 1.928, 7.186], [6.082, 7.4, 1.42], [0.981, 4.102, 6.195], [4.015, 4.424, 7.992], [2.789, 9.66, 8.636], [7.404, 1.737, 0.59], [0.362, 6.316, 4.293], [3.256, 7.989, 0.241], [0.759, 9.092, 4.105], [8.613, 1.123, 4.765], [5.737, 0.996, 8.056], [3.219, 3.425, 4.525], [5.433, 9.18, 7.073], [6.576, 4.242, 0.719], [8.154, 0.251, 9.385], [9.058, 3.874, 4.761], [0.338, 7.752, 1.449], [1.291, 4.96, 9.005], [8.711, 9.256, 3.795], [6.749, 2.314, 3.252], [9.077, 3.563, 9.828], [0.589, 6.64, 7.078], [10.493, 2.194, 1.077], [0.078, 5.335, 0.323], [4.766, 3.52, 2.366], [3.127, 6.947, 8.303], [9.054, 5.039, 7.669], [3.977, 5.807, 3.228], [8.499, 6.912, 5.683], [4.223, 5.569, 0.207], [5.944, 6.874, 5.749], [2.773, 1.929, 2.396], [5.382, 0.449, 2.324], [8.788, 0.867, 2.421], [0.74, 3.904, 3.127], [2.197, 1.751, 10.027], [8.302, 6.087, 10.514], [8.059, 2.289, 7.088], [3.088, 5.99, 5.58]], "Sc": [[2.138, 7.334, 4.146], [1.858, 2.316, 5.454], [5.422, 5.205, 9.281]]}}, "structure_relaxed_by_dft": {"cubic_cell_side_angstrom": 10.609, "positions_angstrom": {"Al": [[6.534, 0.004, 6.785], [3.235, 1.494, 0.752], [6.094, 2.572, 1.506], [8.248, 3.498, 8.26], [8.304, 4.397, 0.532], [9.684, 8.71, 2.279]], "Hf": [[7.16, 0.118, 3.494], [9.808, 2.486, 3.121], [0.658, 3.249, 10.122], [1.361, 9.14, 0.275], [10.027, 10.24, 5.111], [5.455, 5.51, 1.868], [9.965, 6.216, 9.138], [4.762, 9.11, 1.778], [9.36, 9.776, 8.253], [2.639, 4.104, 2.602], [4.431, 8.391, 9.018], [2.298, 5.23, 7.247], [10.419, 5.757, 2.335], [7.201, 7.728, 7.132], [1.675, 8.349, 7.44], [4.895, 5.34, 4.978], [7.386, 7.386, 3.983], [6.241, 0.704, 9.955], [2.21, 6.064, 0.056], [4.438, 9.527, 5.063], [9.988, 5.375, 5.787], [4.876, 2.721, 7.379], [4.63, 1.979, 3.965], [7.369, 7.899, 10.434], [9.323, 0.586, 0.52], [7.486, 2.704, 5.251], [1.523, 0.816, 8.356], [1.923, 0.02, 3.175]], "N": [[5.959, 8.903, 3.632], [3.279, 0.564, 4.668], [0.435, 10.016, 6.957], [8.751, 7.898, 8.714], [5.529, 3.435, 5.608], [8.054, 9.616, 6.622], [5.946, 0.674, 5.196], [0.538, 1.221, 4.252], [0.189, 10.363, 9.732], [5.664, 9.429, 10.405], [6.073, 7.086, 8.859]], "O": [[0.938, 7.559, 9.522], [0.269, 10.134, 1.769], [1.91, 6.025, 2.111], [2.938, 10.35, 1.161], [8.833, 7.032, 2.617], [8.506, 9.222, 0.948], [8.991, 4.228, 2.105], [2.291, 3.971, 0.61], [0.274, 2.317, 8.35], [2.832, 8.487, 5.851], [4.849, 1.953, 0.184], [3.291, 8.827, 3.252], [6.528, 5.557, 3.604], [6.466, 3.655, 8.546], [2.954, 1.95, 7.18], [6.087, 7.371, 1.434], [0.985, 4.106, 6.19], [4.032, 4.441, 7.977], [2.762, 9.651, 8.65], [7.405, 1.73, 0.615], [0.34, 6.314, 4.282], [3.263, 7.981, 0.258], [0.769, 9.073, 4.104], [8.612, 1.131, 4.75], [5.715, 0.982, 8.047], [3.212, 3.433, 4.522], [5.402, 9.16, 7.091], [6.551, 4.218, 0.706], [8.139, 0.29, 9.356], [9.047, 3.875, 4.751], [0.336, 7.728, 1.441], [1.298, 4.946, 8.988], [8.698, 9.218, 3.783], [6.767, 2.319, 3.25], [9.07, 3.533, 9.818], [0.577, 6.629, 7.079], [10.484, 2.195, 1.086], [0.082, 5.312, 0.318], [4.762, 3.499, 2.376], [3.116, 6.95, 8.277], [9.03, 5.022, 7.661], [3.973, 5.778, 3.207], [8.468, 6.87, 5.669], [4.217, 5.569, 0.215], [5.902, 6.889, 5.719], [2.76, 1.931, 2.396], [5.377, 0.476, 2.317], [8.798, 0.84, 2.427], [0.726, 3.899, 3.13], [2.182, 1.752, 10.009], [8.286, 6.058, 10.49], [8.048, 2.266, 7.071], [3.059, 5.991, 5.549]], "Sc": [[2.11, 7.337, 4.133], [1.837, 2.33, 5.442], [5.442, 5.174, 9.302]]}}, "run_times": ["melt and quench on the learned potential PET-MAD-S 1.6 (with VASP's single points, to correct its pressure), 6 runs (98 to 103 atoms): 7,075 to 11,044 s each on 4 vCPUs (AMD EPYC).", "r²SCAN+rVV10 relaxation in VASP, 6 runs (98 to 103 atoms): 369 to 1,730 s each on 16 vCPUs (AMD EPYC, Intel Xeon).", "r²SCAN response to a field in VASP, 4 runs (101 to 103 atoms): 1,512 to 2,001 s each on 16 vCPUs (AMD EPYC).", "r²SCAN+rVV10 force constants in VASP, 4 runs (101 to 103 atoms): 668 to 852 s each on 16 vCPUs (AMD EPYC).", "r²SCAN+rVV10 elastic constants in VASP, 6 runs (98 to 103 atoms): 1,024 to 1,846 s each on 16 vCPUs (AMD EPYC).", "HSE06 levels in VASP, 4 runs (101 to 103 atoms): 234 to 420 s each on 16 vCPUs (AMD EPYC).", "r²SCAN optical spectrum in VASP, 4 runs (101 to 103 atoms): 751 to 1,111 s each on 16 vCPUs (AMD EPYC)."]}